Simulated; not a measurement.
{"formula": "MgFe6Sn6", "space_group": "P6/mmm", "property": "electric field gradients and quadrupole couplings", "method": {"name": "r²SCAN", "program": "dft", "known_error": "In our tests on 74 crystals, none a known magnet or with a U, 83 quadrupole couplings lay typically 10% from the measured ones, but small ones can be far off, and in four salts with nearly degenerate d orbitals Fe's Mössbauer splittings were mostly 1.6 to 3 times too large."}, "notes": ["The gradients are for atoms at rest. Vzz is the tensor's principal value of largest size. A coupling is the size of eQVzz/h, for the isotope's tabulated quadrupole moment Q (Stone, IAEA, INDC(NDS)-0833, 2021). A site's number counts its element's sites in the structure's order.", "Spin–orbit coupling is left out, which can move the gradients at and beside Sn. In our tests it moved some heavy elements' by next to nothing, and Bi's in Bi₂Se₃ by over half.", "The gradients are those of the magnetic state, whose order, uneven filling of the orbitals or slight distortion can give a site a gradient or an asymmetry that the structure's symmetry forbids. Where it makes a site's atoms differ, the largest is given. An NQR line leaves out the hyperfine field of that order, which would split it.", "The remaining notes are on the crystal's structure and ground state.", "r²SCAN puts the magnetic metals Cr, Fe and Co too low in energy beside many of their compounds, so one that has been made can seem unstable, most of all where that element is among its competing phases. r²SCAN puts grey tin, the reference for Sn, about 0.1 eV per atom too far below white tin, the metal (against the real difference in Mehl et al., arXiv:2010.07168). So a metal's formation energy can be about 0.1 eV too high for each Sn atom, as our fit to measured intermetallics also finds, with a wide scatter. That changes its energy above the hull only where elemental Sn is a competing phase.", "r²SCAN can give a metal moments that are too large, or that the real one lacks, and can choose the wrong order."], "caution": "Some of these results are doubtful; see the notes after them.", "values": {"sites": {"Mg": {"Vzz_1e21_V_per_m2": -0.38, "asymmetry": 0.0, "Vzz_axis": "along c (towards a neighbouring Sn)", "isotope": "25Mg", "quadrupole_coupling_size_MHz": 1.82, "highest_NQR_line_MHz": 0.547}, "Fe": {"Vzz_1e21_V_per_m2": -3.78, "asymmetry": 0.63}, "Sn1": {"Vzz_1e21_V_per_m2": -20.5, "asymmetry": 0.0}, "Sn2": {"Vzz_1e21_V_per_m2": -20.0, "asymmetry": 0.0}, "Sn3": {"Vzz_1e21_V_per_m2": 2.96, "asymmetry": 0.0}}}, "structure": {"cell": {"a": 5.376, "c": 8.922}, "sites": [["Mg", "1a", 0, 0, 0], ["Fe", "6i", 0.5, 0, 0.2469], ["Sn", "2c", "1/3", "2/3", 0], ["Sn", "2d", "1/3", "2/3", 0.5], ["Sn", "2e", 0, 0, 0.3307]], "relaxed_in": "r²SCAN", "starting_structure": "a guess, made by putting other elements into another crystal's structure, and relaxing or resizing it with learned potentials"}, "ground_state": {"method": "r²SCAN", "program": "dft", "energy_above_hull_meV_per_atom": 97, "magnetic_order": "antiferromagnetic"}, "notes_on_the_results": {"notes": ["At Fe, Sn1, Sn2 and Sn3, a coarser mesh of k-points may change the gradient by up to a quarter, or by 0.04 × 10²¹ V/m² where it is small."]}, "run_times": {"this_property": ["r²SCAN single point with electric field gradients, 2 runs (13 atoms, spin-polarised): 42 s (486 k-points) and 63 s (1,008 k-points) on 16 vCPUs (AMD EPYC)."]}}